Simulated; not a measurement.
{"formula": "YBSe3", "space_group": "P2_1/c", "property": "electric field gradients and quadrupole couplings", "method": {"name": "r²SCAN", "program": "dft", "known_error": "In our tests on 74 crystals, 83 quadrupole couplings of various elements lay typically 10% from the measured ones, and within 25% four times in five, though small ones can be far off."}, "notes": ["The gradients are for atoms at rest. Vzz is the tensor's principal value of largest size. A coupling is the size of eQVzz/h, for the isotope's tabulated quadrupole moment Q (Stone, IAEA, INDC(NDS)-0833, 2021). A site's number counts its element's sites in the structure's order.", "The remaining notes are on the crystal's structure and ground state.", "The gap in r²SCAN is typically 20 to 30% too narrow, by our tests."], "caution": "Some of these results are doubtful; see the notes after them.", "values": {"sites": {"Y": {"Vzz_1e21_V_per_m2": -4.34, "asymmetry": 0.32}, "B": {"Vzz_1e21_V_per_m2": 2.51, "asymmetry": 0.1, "Vzz_axis": "at 86° to its shortest bond (to Se)", "isotope": "11B", "quadrupole_coupling_size_MHz": 2.47, "highest_NQR_line_MHz": 1.24}, "Se1": {"Vzz_1e21_V_per_m2": 18.0, "asymmetry": 0.31}, "Se2": {"Vzz_1e21_V_per_m2": 16.0, "asymmetry": 0.78}, "Se3": {"Vzz_1e21_V_per_m2": 19.7, "asymmetry": 0.97}}}, "structure": {"cell": {"a": 6.595, "b": 7.453, "c": 10.997, "beta": 123.95}, "sites": [["Y", "4e", 0.2046, 0.1284, 0.2469], ["B", "4e", 0.1975, 0.65, 0.0933], ["Se", "4e", 0.0671, 0.1955, 0.9327], ["Se", "4e", 0.2737, 0.6873, 0.9474], ["Se", "4e", 0.3929, 0.0091, 0.7592]], "relaxed_in": "r²SCAN", "starting_structure": "a calculated one from the Alexandria database"}, "ground_state": {"method": "r²SCAN", "program": "dft", "energy_above_hull_meV_per_atom": 80, "magnetic_order": "none"}, "notes_on_the_results": {"notes": ["Among the atoms of B, Vzz lies along 2 different directions.", "By Löwdin's projections, B's p orbital along the axis of Vzz holds 0.58 electrons, and the two across it 0.85 each on average. These counts move charge from anions to cations, so they compare only between sites with like neighbours, and to about 0.03 electron. In our tests such counts followed large changes of a gradient, but not always those of about 10%.", "Where the asymmetry is near 1, Vzz's sign and axis say little."]}, "run_times": {"this_property": ["r²SCAN single point with electric field gradients (20 atoms, 96 k-points): 17 s on 16 vCPUs (Intel Xeon).", "r²SCAN single point (20 atoms, 96 k-points): 24 s on 16 vCPUs (Intel Xeon).", "Together these used 11 vCPU-minutes."]}}